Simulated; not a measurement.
{"formula": "Mg14CoFeO16", "space_group": "Pmmm", "property": "refractive index and optical absorption", "method": {"name": "r²SCAN+U by independent particles, moved to HSE06's gap, without excitons, local fields, phonons or spin–orbit coupling", "program": "dft", "known_error": "We have no test on magnets, and in our tests on 54 other crystals with direct gaps over 1.2 eV, it missed the refractive index measured below the gap by 3% on average."}, "notes": ["In a magnet one shift for all transitions is crude, and those within an ion's own shell, which colour many such crystals, are missing. Its magnetic order, with its orbitals, has less symmetry than the given structure, and so adds to any difference between polarisations. Domains, or warmth, would average that part out.", "The onsets share the error of HSE06's gap. In our tests on 44 magnetic insulators of 3d metals, HSE06 missed the measured gap, mostly an edge of absorption, by 0.7 eV on average, and was usually too wide.", "The remaining notes are on the crystal's structure and ground state.", "In our tests on oxides, the gap in r²SCAN with a U missed measured ones by 0.5 eV on average, and was about as often too wide as too narrow.", "r²SCAN+U can choose the wrong magnetic order, or give one to a crystal that really has none."], "caution": "Some of these results are doubtful; see the notes after them.", "values": {"refractive_index_at_long_wavelengths": 1.75, "electronic_permittivity": 3.07, "refractive_index_at_589_nm": 1.77, "refractive_index_at_589_nm_by_polarisation": {"along a": 1.78, "along b": 1.78, "along c": 1.76}, "birefringence_at_long_wavelengths": 0.016, "birefringence_at_589_nm": 0.019, "abbe_number": 51, "onset_of_direct_absorption_at_1_per_μm_eV": 5.15, "onset_above_band_gap_eV": 1.83, "onset_of_direct_absorption_at_10_per_μm_eV": 5.53, "direct_absorption_at_589_nm_per_μm": 0, "efficiency_of_an_ideal_solar_cell_0.5_μm_thick_by_direct_absorption_percent": 0.0}, "structure": {"cell": {"a": 4.204, "b": 8.45, "c": 8.452}, "sites": [["Mg", "1a", 0, 0, 0], ["Mg", "1e", 0, 0.5, 0], ["Mg", "2o", 0.5, 0.2495, 0], ["Mg", "2p", 0.5, 0.2472, 0.5], ["Mg", "2s", 0.5, 0, 0.2499], ["Mg", "2t", 0.5, 0.5, 0.2476], ["Mg", "4u", 0, 0.2499, 0.2502], ["Co", "1c", 0, 0, 0.5], ["Fe", "1g", 0, 0.5, 0.5], ["O", "1b", 0.5, 0, 0], ["O", "1d", 0.5, 0, 0.5], ["O", "1f", 0.5, 0.5, 0], ["O", "1h", 0.5, 0.5, 0.5], ["O", "2m", 0, 0.2496, 0], ["O", "2n", 0, 0.2467, 0.5], ["O", "2q", 0, 0, 0.2459], ["O", "2r", 0, 0.5, 0.244], ["O", "4v", 0.5, 0.2502, 0.2511]], "relaxed_in": "r²SCAN+U (U = 2.3 eV on Co and 2.5 eV on Fe)", "starting_structure": "a calculated one from the Materials Project"}, "ground_state": {"method": "r²SCAN+U", "program": "dft", "energy_above_hull_meV_per_atom": 10, "magnetic_order": "antiferromagnetic"}, "notes_on_the_results": {"notes": ["Every transition is moved up by 0.83 eV, which makes the least direct gap 3.35 eV, as in HSE06. The band gap in HSE06 is 3.32 eV, and without phonons nothing is absorbed between the two. The calculated cell, of 64 atoms, is nearly 32 copies of a smaller one, whose bands it folds together, so the least direct gap here may be an indirect gap of that smaller cell.", "The transition across r²SCAN+U's least direct gap is forbidden or nearly so: its Kane energy 2|p|²/m is under 0.01 eV. The first transition at that point whose mean Kane energy is 1 eV or more lies 2.67 eV higher.", "Direct absorption that is under 1 per μm, but can still matter in a thick piece, begins at the least direct gap of 3.35 eV.", "Some polarisation reaches 1 per μm at 4.26 eV, but from 4.31 to 5.12 eV none does, and only at 5.41 eV do they all. By axis, it is first reached at 5.29 eV along a, 5.13 eV along b and 4.28 eV along c. In between, the strongest absorption falls back to 0.03 per μm, at 4.37 eV.", "Up to 10 eV, the mean ε₂, smoothed by 0.1 eV, has peaks of 0.49 at 5.6 eV, 1.1 at 6.1 eV and 1.7 at 7.7 eV.", "A weaker band lies below the main absorption, and the onset at 1 per μm may be either's.", "The remaining notes are on the crystal's structure and ground state.", "The lowest calculated mixture of competing phases rests on the fitted energy of Co, with which that metal's compounds are usually off by 0.1 eV for each of its atoms, and seldom by over 0.3. Alloys and other metal-rich compounds of Co are left out in r²SCAN+U, and one of them might lower the mixture."]}, "run_times": {"this_property": ["HSE06 single point with band energies (64 atoms, 12 k-points, bands at 6 k-points, spin-polarised): 3.2 min on 32 vCPUs (Intel Xeon).", "r²SCAN+U single point with independent-particle optics (64 atoms, 90 k-points, 438 bands, k·p interpolation between the k-points, spin-polarised): 14 min on 16 vCPUs (Intel Xeon).", "r²SCAN+U single point with independent-particle optics (64 atoms, 90 k-points, 1 k-point for the optics, 108 empty bands, spin-polarised): 11 min on 16 vCPUs (Intel Xeon).", "Together these used 8.2 vCPU-hours."]}}